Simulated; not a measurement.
{"formula": "Ti3Ir2Ga3", "space_group": "P-62m", "property": "phonon-limited electrical resistivity", "method": {"name": "Harmonic phonons and their coupling to the electrons by linear response in r²SCAN, without spin–orbit coupling, and then the Boltzmann equation, whose result our own script scales to the converged plasma energy", "program": "dft", "known_error": "In our tests it gave 0.35 to 1.6 times the measured resistivities of 37 compounds, and typically 0.85 times."}, "notes": ["The mesh of phonons stands for a supercell 12 Å wide. The electrons' smearing of 0.4 eV, with which the phonons were calculated, can hide a weak charge-density wave. For the sums over the Fermi surface, the phonons and their coupling were interpolated onto a much denser mesh.", "The resistivity that is given without an axis is the inverse of the conductivity's mean over directions, the mean free path is a mean too, and the plasma energy a root mean square.", "Spin–orbit coupling is left out, which may matter with Ir.", "In our tests on 20 superconductors, λ in r²SCAN was typically 1.5 times the value inferred from experiment."], "caution": "Some of these results are doubtful; see the notes after them.", "structure": {"cell": {"a": 7.004, "c": 2.962}, "sites": [["Ti", "3f", 0.4026, 0, 0], ["Ir", "2d", "1/3", "2/3", 0.5], ["Ga", "3g", 0.7669, 0, 0.5]], "relaxed_in": "r²SCAN", "starting_structure": "a calculated one, made by putting other elements into a structure from the Materials Project or the Crystallography Open Database and relaxing it with the learned potential PET-OMat"}, "values": {"resistivity_300K_microohm_cm": 86, "resistivity_by_axis_300K_microohm_cm": {"a": 110, "c": 59}, "resistivity_rise_300K_percent_per_K": 0.36, "resistivity_77K_microohm_cm": 13, "resistivity_of_8nm_wire_along_best_of_three_axes_300K_microohm_cm": 77, "current_weighted_mean_free_path_300K_nm": 4.9, "drude_lifetime_300K_fs": 13, "electronic_thermal_conductivity_by_wiedemann_franz_300K_W_per_m_K": 8.6, "plasma_energy_eV": 2.1, "plasma_energy_by_axis_eV": {"a": 1.7, "c": 2.8}, "root_mean_square_fermi_speed_1e6_m_per_s": 0.33, "states_of_both_spins_at_fermi_level_per_eV_per_atom": 0.24, "electron_phonon_coupling_lambda": 0.31, "transport_electron_phonon_coupling": 0.38, "phonon_energy_below_which_half_of_the_transport_coupling_lies_meV": 16, "phonon_energy_below_which_half_of_the_resistivity_at_77K_lies_meV": 13}, "ground_state": {"method": "r²SCAN", "program": "dft", "energy_above_hull_meV_per_atom": 61, "magnetic_order": "none"}, "notes_on_the_results": {"notes": ["The density of states is averaged over much less than 0.1 eV, and a mean over that range differs from it.", "In μΩ cm, the resistivity is 1207 times the transport coupling, λ_tr, over the square of the plasma energy in eV, times 0.95 for how fully 300 K excites the phonons, and times 0.88 for the rest: the current favours the states that scatter least, and the bands change within kT of the Fermi level. The rise with temperature and the value at 77 K are by Ziman's formula, which at 77 K lay 10 to 80% above the full Boltzmann equation in our tests.", "The wire is a square one along c, the best of three directions at right angles, whose walls scatter every electron diffusely. Wires in other directions may differ: in our two tests on cubic metals, they gave up to 7% more in NiAl, and about twice as much in ReO₃.", "The mean free path isn't scaled to the converged plasma energy, and its convergence with the mesh for the Fermi surface wasn't checked. With an eighth of the points on the mesh for the Fermi surface, the resistivity comes out 3% lower, and changes by up to 3% along single directions, and the wire's differs by 3%. The full mesh's density of states is within 3% of the converged one. The phonons' own mesh wasn't refined."]}, "run_times": {"this_property": ["r²SCAN single point, 2 runs (8 atoms): 10 s (128 k-points) and 21 s (833 k-points) on 4 vCPUs (Intel Xeon).", "r²SCAN relaxation (8 atoms, 351 k-points, 3 steps): 21 s on 4 vCPUs (Intel Xeon).", "r²SCAN DFPT electron–phonon coupling with its ground state, Boltzmann resistivity and Eliashberg equations (8 atoms, 432 k-points, 16-point q-mesh, 5,488-point fine k- and q-mesh): 7.3 min on 60 vCPUs (Intel Xeon).", "Together these used 7.4 vCPU-hours."]}}